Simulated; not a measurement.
{"formula": "SrCr2SnO6", "space_group": "R3", "property": "infrared spectrum", "method": {"name": "r²SCAN+U (U = 1 eV on Cr), from the harmonic vibrations at Γ and the Born charges, with those charges from Berry phases, and with the electronic permittivity in HSE06", "program": "dft", "known_error": "In our tests of r²SCAN on 200 measured infrared and Raman lines of 41 crystals, half of the frequencies were within 1.6% and nine in ten within 7%, soft ones worst, but no intensity was compared with a measurement; none of those tests was on a magnet."}, "notes": ["In our tests HSE06's electronic permittivity was 5% below the measured one in MnO, and 7 to 25% below PBEsol+U's in four oxides.", "By symmetry, the optical modes are 9A + 9E, seen in both Raman and infrared spectra.", "Only a few kinds of bond are examined in naming a mode's motion, so it may also stretch others.", "The lines are at their harmonic, transverse frequencies. Stability away from Γ wasn't calculated. Intensities are areas, averaged over directions and for a mole of the formula as it's written. A relative one has the largest as 100. Brackets give the direction of the field that is absorbed. Only the main shares of the kinetic energy are given.", "The values leave out spin–orbit coupling.", "The remaining notes are on the crystal's structure and ground state.", "In our tests on oxides, the gap in r²SCAN with a U missed measured ones by 0.5 eV on average, and was about as often too wide as too narrow.", "r²SCAN+U can choose the wrong magnetic order, or give one to a crystal that really has none."], "values": {"infrared_active_lines": 18, "strongest_line_cm-1": 451, "its_intensity_km_per_mol": 2516, "total_intensity_km_per_mol": 8183, "highest_polar_longitudinal_frequency_cm-1": 729, "lines": [{"frequency_cm-1": 129, "symmetry": "A (∥ c)", "relative_intensity": 3, "raman_active": true, "kinetic_energy": "Sr 76%"}, {"frequency_cm-1": 184, "symmetry": "E (⊥ c)", "relative_intensity": 3, "raman_active": true, "kinetic_energy": "Sr 64%, Sn 17%, O 16%"}, {"frequency_cm-1": 211, "symmetry": "A (∥ c)", "relative_intensity": 6, "raman_active": true, "kinetic_energy": "Sn 45%, Cr 41%"}, {"frequency_cm-1": 236, "symmetry": "E (⊥ c)", "relative_intensity": 6, "raman_active": true, "kinetic_energy": "Sn 39%, O 32%, Cr 28%"}, {"frequency_cm-1": 278, "symmetry": "E (⊥ c)", "relative_intensity": 0, "raman_active": true, "kinetic_energy": "O 63%, Cr 22%"}, {"frequency_cm-1": 332, "symmetry": "E (⊥ c)", "relative_intensity": 8, "raman_active": true, "kinetic_energy": "Cr 69%, O 26%"}, {"frequency_cm-1": 335, "symmetry": "A (∥ c)", "relative_intensity": 16, "raman_active": true, "kinetic_energy": "O 73%, Cr 26%"}, {"frequency_cm-1": 364, "symmetry": "A (∥ c)", "relative_intensity": 0, "raman_active": true, "kinetic_energy": "O 62%, Cr 34%"}, {"frequency_cm-1": 372, "symmetry": "A (∥ c)", "relative_intensity": 5, "raman_active": true, "kinetic_energy": "O 49%, Cr 48%"}, {"frequency_cm-1": 376, "symmetry": "E (⊥ c)", "relative_intensity": 22, "raman_active": true, "kinetic_energy": "O 72%, Cr 26%"}, {"frequency_cm-1": 442, "symmetry": "A (∥ c)", "relative_intensity": 52, "raman_active": true, "kinetic_energy": "O 82%, Cr 16%", "motion": "stretches Cr–O"}, {"frequency_cm-1": 451, "symmetry": "E (⊥ c)", "relative_intensity": 100, "raman_active": true, "kinetic_energy": "O 84%"}, {"frequency_cm-1": 465, "symmetry": "A (∥ c)", "relative_intensity": 16, "raman_active": true, "kinetic_energy": "O 93%"}, {"frequency_cm-1": 468, "symmetry": "E (⊥ c)", "relative_intensity": 31, "raman_active": true, "kinetic_energy": "O 90%", "motion": "stretches Cr–O"}, {"frequency_cm-1": 555, "symmetry": "E (⊥ c)", "relative_intensity": 34, "raman_active": true, "kinetic_energy": "O 94%", "motion": "stretches Cr–O"}, {"frequency_cm-1": 585, "symmetry": "E (⊥ c)", "relative_intensity": 12, "raman_active": true, "kinetic_energy": "O 98%", "motion": "stretches Cr–O"}, {"frequency_cm-1": 598, "symmetry": "A (∥ c)", "relative_intensity": 7, "raman_active": true, "kinetic_energy": "O 99%"}, {"frequency_cm-1": 700, "symmetry": "A (∥ c)", "relative_intensity": 3, "raman_active": true, "kinetic_energy": "O 99%", "motion": "stretches Cr–O"}]}, "structure": {"cell": {"a": 5.349, "c": 13.913}, "sites": [["Sr", "3a", 0, 0, 0], ["Cr", "3a", 0, 0, 0.2347], ["Cr", "3a", 0, 0, 0.7384], ["Sn", "3a", 0, 0, 0.5318], ["O", "9b", 0.0336, 0.3331, 0.8151], ["O", "9b", 0.1134, 0.7613, 0.3072]], "relaxed_in": "r²SCAN+U (U = 1 eV on Cr)", "starting_structure": "a calculated one from the Alexandria database"}, "ground_state": {"method": "r²SCAN+U", "program": "dft", "energy_above_hull_meV_per_atom": 97, "magnetic_order": "antiferromagnetic"}, "notes_on_the_results": {"notes": ["The Born charges, as means over directions and each element's atoms, are 2.58 for Sr, 3.44 for Cr, 3.99 for Sn and −2.24 for O. A line's dipole needn't follow from the mean Born charges, since their principal values run from 2.84 to 4.25 for Cr and from −3.53 to −1.36 for O."]}, "run_times": {"this_property": ["r²SCAN+U finite-difference Γ-point phonons with their ground state (20 atoms, 64 k-points, spin-polarised): 3.0 min on 16 vCPUs (AMD EPYC).", "r²SCAN+U single point with Berry-phase polarisation, 21 runs (20 atoms, 6×6×6 k-mesh, spin-polarised): 20 s to 2.0 min each on 16 vCPUs (Intel Xeon), summing to 25 min.", "HSE06 single point (20 atoms, 25 k-points, spin-polarised): 47 s on 16 vCPUs (Intel Xeon).", "HSE06 DFPT permittivity and Born charges with their ground state (20 atoms, 25 k-points, further k-points of its own for the field's response, spin-polarised): 3.7 min on 32 vCPUs (Intel Xeon).", "Together these used 9.6 vCPU-hours."]}}